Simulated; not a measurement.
{"title": "On amorphous HfF₄, one Hf atom takes 2 Br in exchange for the surface's halide", "sort": "ligand exchange", "process": "A model of a step in thermal atomic layer etching. Materials and reagents are varied systematically, so this pair needn't be a known or workable etch.", "surface": "amorphous HfF₄. The reacting atom is one of the top Hf atoms, chosen for its low coordination. It starts with 6 F as neighbours, of which 2 F are terminal.", "notation": "Each energy is that of its equation's right side less the left, so it's negative where energy is released. What isn't in square brackets is a gas.", "series": [{"series": "On fluorides and fluorinated surfaces, a metal atom takes 2 Br in exchange for the surface's halide", "what_changes": "the surface", "here": "amorphous HfF₄"}, {"series": "On surfaces of HfF₄, a metal atom takes 2 Br in exchange for the surface's halide", "what_changes": "the face or the site", "here": "amorphous HfF₄"}, {"series": "On amorphous HfF₄, one Hf atom takes 2 of an anionic ligand in exchange for the surface's halide", "what_changes": "the ligand", "here": "Br"}, {"series": "On amorphous HfF₄, one Hf atom takes one Br after another", "what_changes": "their number", "here": 2}], "method": {"slab": "The slab is the lowest of 16 melts that were quenched within about 25 ps by the learned potential PET-MAD with D3(BJ). Both its sides were relaxed in r²SCAN+rVV10 before its lowest atoms were held. For this record DFT relaxed all but the 41 held atoms of the slab's 105 (Hf₂₁F₈₄), in a periodic cell of 11.80 by 11.80 Å at 90° (1.39 nm²) that is 30 Å high.", "dft": "Plane-wave PAW DFT in our DFT code, with a cutoff of 570 eV (around which the plane waves fade out), the Γ point alone, Gaussian smearing of 0.02 eV and a dipole correction. Each gas is one molecule in a box, at the same cutoff. Structures were converged on r²SCAN+rVV10's own forces, to 0.03 eV/Å unless a doubt says otherwise, by our optimiser, in which a learned potential only chooses the next point. Each energy is then a single point with a search for lower electronic states, magnetic ones included. The values in HSE06-D3(BJ), rev-vdW-DF2, RPBE and ωB97M-V are such single points on r²SCAN+rVV10's structures, and not those methods' own minima or saddles. RPBE has no dispersion term, so can put a state that dispersion binds, as it does a large adsorbed molecule, far too high.", "search": "Each changed surface was searched with the potential PET-MAD-S 1.6, learned from r²SCAN without spin, with D3(BJ) added, in 144 to 480 relaxations from random starts, short hot dynamics, ligands placed anew and hops of anions. Only forms in which every ligand is whole and bonded to the reacting atom, and no other metal atom has moved by over 1.6 Å, were counted. Those counts include a deeper search, from new starts and with more moves of anions, for the surface with 2 Br on its Hf atom and 2 F fewer and the surface without its Hf atom and 4 F. Molecules' shapes and spins were searched with the learned potential OrbMol-v2. DFT relaxed the lowest one or few of each, and its own lowest is given. A lower form may exist."}, "known_errors": ["This sort missed our check against the temperatures at which chlorosilanes and TiCl₄ begin to etch fluoride powders, which tests only an order. Over 17 cases, the energy of an atom's whole removal from one flat face in r²SCAN+rVV10 put 28 of 38 like pairs (74%) in the measured order, where the mark was 75% and chance gives 50%. Those cases rest on seven slabs, and no other ligand or sort of surface was tested.", "A search with twice the effort and another seed led DFT to a form of one of the changed surfaces over 0.1 eV lower in 11 of 46 repeated cases (by up to 1.33 eV). Those repeats were made without any deeper search. On halides, slabs with 1.5 to 2.1 times the atoms changed 12 cases' energies by 0.076 eV on average (2.1% of their mean size), and by at most 0.22. VASP, on the same structures and where it found the same total moments, changed 26 cases' energies by 0.035 eV on average (1.3% of their mean size), and by at most 0.18. A finer k-mesh changed 24 cases' energies by 0.007 eV on average (0.2% of their mean size), and by at most 0.08.", "With two or more ligands on the atom, one search alone can miss a far lower form. ", "Molecules and crystals passed our check of the changes between like cases, against measured or tabulated enthalpies, which include the vibrations that these energies lack. r²SCAN+rVV10's mean errors, with their shares of the enthalpies' mean size, were 0.17 eV (5%) for 19 sublimations of halides, 0.10 eV (9%) for 13 gaseous dimers and adducts, 0.31 eV (33%) for 9 gas reactions that each exchange two to four F for Cl (half of it from InF₃ alone) and 0.33 eV (35%) for 4 reactions that form gaseous acetylacetonates. In the first two groups its values mostly lie above the enthalpies. On r²SCAN+rVV10's structures the four shares were 4, 8, 50 and 52% in HSE06-D3(BJ); 11, 10, 39 and 46% in rev-vdW-DF2; 43, 42, 41 and 53% in RPBE; 4, 5, 35 and 24% in ωB97M-V.", "Energies are electronic ones, extrapolated to no smearing, with no zero-point, thermal or entropy terms and no spin–orbit coupling. They hold for this slab and coverage, and the slab's size wasn't varied for this case.", "These are differences between minima. No barrier was calculated, nor any decomposition of the ligands, and each gas is the one written molecule, though some would condense or form larger ones."], "doubts": ["An amorphous surface has many unlike sites, and this is one site of one small model."], "values": [{"quantity": "energy to take up the last ligand from its acid", "definition": "[the surface with 1 Br on its Hf atom and 1 F fewer] + HBr → [the surface with 2 Br on its Hf atom and 2 F fewer] + HF", "eV": {"r²SCAN+rVV10": 0.27, "HSE06-D3(BJ)": 0.13, "rev-vdW-DF2": 0.3, "RPBE": 0.5, "ωB97M-V": 0.25}, "agreement": "The 4 methods with dispersion agree on the sign, and span 0.17 eV, or 63% of r²SCAN+rVV10's value. RPBE, without dispersion, has the same sign as r²SCAN+rVV10."}, {"quantity": "energy for the atom to leave with its ligands", "definition": "[the surface with 2 Br on its Hf atom and 2 F fewer] → [the surface without its Hf atom and 4 F] + HfF₂Br₂", "eV": {"r²SCAN+rVV10": 2.92, "HSE06-D3(BJ)": 2.75, "rev-vdW-DF2": 2.15, "ωB97M-V": 3.01}}, {"quantity": "energy for the atom to leave as its plain halide", "definition": "[the starting surface] → [the surface without its Hf atom and 4 F] + HfF₄", "eV": {"r²SCAN+rVV10": 3.0, "HSE06-D3(BJ)": 2.72, "rev-vdW-DF2": 2.23, "ωB97M-V": 3.05}}, {"quantity": "energy of the whole removal from this site", "definition": "[the starting surface] + 2 HBr → [the surface without its Hf atom and 4 F] + HfF₂Br₂ + 2 HF", "eV": {"r²SCAN+rVV10": 3.36, "HSE06-D3(BJ)": 2.94, "rev-vdW-DF2": 2.67, "RPBE": 1.16, "ωB97M-V": 3.42}, "agreement": "The 4 methods with dispersion agree on the sign, and span 0.75 eV, or 22% of r²SCAN+rVV10's value. RPBE, without dispersion, has the same sign as r²SCAN+rVV10."}, {"quantity": "energy to take up the last ligand from another reagent", "definition": "[the surface with 1 Br on its Hf atom and 1 F fewer] + SiBr₄ → [the surface with 2 Br on its Hf atom and 2 F fewer] + SiFBr₃", "eV": {"rev-vdW-DF2": -0.18, "RPBE": 0.05, "ωB97M-V": -0.29}}, {"quantity": "energy of the whole removal from this site by that reagent", "definition": "[the starting surface] + 2 SiBr₄ → [the surface without its Hf atom and 4 F] + HfF₂Br₂ + 2 SiFBr₃", "eV": {"r²SCAN+rVV10": 2.26, "HSE06-D3(BJ)": 2.13, "rev-vdW-DF2": 1.71, "ωB97M-V": 2.35}}], "states": {"about": "All of these are r²SCAN+rVV10's, unless a key names another method. An atom's number is its place in the cell, and a bonded neighbour is any atom within about 1.3 times the sum of the covalent radii. A slab's gap and edges are those of the whole thin slab at its k-points, surface states and underside included, so they aren't the material's own. Where a molecule has no bound empty level, its LUMO is a state of its box. The dipole is the whole cell's, and is positive where its positive end is on top. Numbers differ from state to state. Positions are those of the reacting atom, its ligands and their bonded neighbours, or of the atoms around a vacancy, with the vacuum along +z.", "each": [{"state": "the starting surface", "formula": "Hf₂₁F₈₄", "bonded_neighbours_Å": {"Hf101": "F58 1.88, F29 1.88, F81 2.06, F43 2.08, F40 2.08, F64 2.14"}, "bonds_that_tie_it_to_the_surface_Å": {"Hf101": [2.06, 2.08, 2.08, 2.14]}, "bader_charges_e": {"Hf101": 2.89}, "gap_eV": {"r²SCAN+rVV10": 6.51, "HSE06-D3(BJ)": 8.09}, "band_edges_from_the_vacuum_eV": {"r²SCAN+rVV10": {"highest_filled": -10.42, "lowest_empty": -3.9}, "HSE06-D3(BJ)": {"highest_filled": -11.54, "lowest_empty": -3.45}}, "dipole_e_Å": 0.31, "positions_Å": "F29 11.54 6.23 16.30; F40 10.16 8.56 15.70; F43 10.86 7.35 13.63; F58 8.60 5.91 16.45; F64 8.46 6.97 13.86; F81 10.44 4.86 14.20; Hf101 9.96 6.53 15.32"}, {"state": "the surface with 1 Br on its Hf atom and 1 F fewer", "formula": "Hf₂₁BrF₈₃", "other_starts_relaxed_by_dft_lie_higher_by_eV": [0.06, 0.06], "bonded_neighbours_Å": {"Hf100": "F29 1.88, F80 2.06, F43 2.07, F40 2.08, F63 2.13, Br105 2.46"}, "bonds_that_tie_it_to_the_surface_Å": {"Hf100": [2.06, 2.07, 2.08, 2.13]}, "ligands'_bonds_to_metal_atoms_Å": ["Br: Br105–Hf100 2.46"], "rise_from_its_starting_place_Å": 0.0, "bader_charges_e": {"Hf100": 2.77, "Br105": -0.56}, "gap_eV": {"r²SCAN+rVV10": 4.59, "HSE06-D3(BJ)": 5.61}, "dipole_e_Å": 0.34}, {"state": "the surface with 2 Br on its Hf atom and 2 F fewer", "formula": "Hf₂₁Br₂F₈₂", "other_starts_relaxed_by_dft_lie_higher_by_eV": [0.0, 0.2], "bonded_neighbours_Å": {"Hf99": "F79 2.06, F42 2.07, F39 2.08, F62 2.14, Br104 2.46, Br105 2.48"}, "bonds_that_tie_it_to_the_surface_Å": {"Hf99": [2.06, 2.07, 2.08, 2.14]}, "ligands'_bonds_to_metal_atoms_Å": ["Br: Br104–Hf99 2.46", "Br: Br105–Hf99 2.48"], "rise_from_its_starting_place_Å": 0.03, "bader_charges_e": {"Hf99": 2.64, "Br104": -0.54, "Br105": -0.55, "sum over the ligands": -1.09}, "gap_eV": {"r²SCAN+rVV10": 4.22, "HSE06-D3(BJ)": 5.2}, "band_edges_from_the_vacuum_eV": {"r²SCAN+rVV10": {"highest_filled": -8.09, "lowest_empty": -3.88}, "HSE06-D3(BJ)": {"highest_filled": -8.62, "lowest_empty": -3.42}}, "dipole_e_Å": 0.35, "positions_Å": "F39 10.15 8.56 15.68; F42 10.89 7.35 13.68; F62 8.49 6.98 13.86; F79 10.41 4.89 14.18; Hf99 9.97 6.52 15.34; Br104 8.19 5.74 16.85; Br105 11.99 6.09 16.69"}, {"state": "HBr", "formula": "HBr", "bonded_neighbours_Å": {"H1": "Br2 1.42"}, "bader_charges_e": {"H1": 0.13, "Br2": -0.13}}, {"state": "HF", "formula": "HF", "bonded_neighbours_Å": {"H1": "F2 0.92"}, "bader_charges_e": {"H1": 0.72, "F2": -0.72}}, {"state": "the surface without its Hf atom and 4 F", "formula": "Hf₂₀F₈₀", "other_starts_relaxed_by_dft_lie_higher_by_eV": [0.06, 0.06, 0.12], "bonded_neighbours_Å": {"F39": "Hf86 2.06, Hf93 2.19", "F60": "Hf91 1.89", "Hf86": "F40 1.87, F39 2.06, F75 2.07, F38 2.09, F29 2.10, F41 2.11, F4 2.19", "Hf85": "F17 2.03, F23 2.03, F69 2.04, F49 2.05, F10 2.07, F77 2.08, F63 2.14", "Hf91": "F60 1.89, F30 1.95, F72 2.06, F28 2.10, F66 2.12, F59 2.15, F26 2.18", "F54": "Hf88 1.89", "F77": "Hf85 2.08, Hf99 2.17", "Hf88": "F34 1.89, F54 1.89, F79 2.11, F19 2.13, F64 2.19, F72 2.19, F8 2.30"}, "gap_eV": {"r²SCAN+rVV10": 6.17, "HSE06-D3(BJ)": 7.77}, "dipole_e_Å": 0.2, "positions_Å": "F39 10.83 -3.71 14.05; F54 17.35 -6.09 15.37; F60 8.37 -4.95 13.74; F77 12.93 -8.37 13.70; Hf85 11.38 -7.84 12.42; Hf86 11.46 -1.85 14.67; Hf88 15.67 -5.58 14.66; Hf91 7.07 -4.49 12.45"}, {"state": "HfF₂Br₂", "formula": "HfBr₂F₂", "bonded_neighbours_Å": {"Hf1": "F2 1.87, F3 1.87, Br5 2.46, Br4 2.46"}, "bader_charges_e": {"Hf1": 2.52, "F2": -0.68, "F3": -0.68, "Br4": -0.58, "Br5": -0.58}, "homo_lumo_gap_eV": {"r²SCAN+rVV10": 5.67, "HSE06-D3(BJ)": 6.49}, "positions_Å": "Hf1 7.54 7.58 7.43; F2 6.22 6.83 6.33; F3 7.20 9.42 7.55; Br4 7.40 6.57 9.67; Br5 9.75 7.23 6.41"}, {"state": "HfF₄", "formula": "HfF₄", "bonded_neighbours_Å": {"Hf1": "F5 1.89, F2 1.89, F4 1.89, F3 1.89"}, "bader_charges_e": {"Hf1": 2.78, "F5": -0.69}}, {"state": "SiBr₄", "formula": "SiBr₄", "bonded_neighbours_Å": {"Si1": "Br4 2.19, Br3 2.19, Br5 2.19, Br2 2.19"}, "bader_charges_e": {"Si1": 2.72, "Br5": -0.68}}, {"state": "SiFBr₃", "formula": "SiBr₃F", "bonded_neighbours_Å": {"Si1": "F2 1.58, Br3 2.18, Br4 2.18, Br5 2.18"}, "bader_charges_e": {"Si1": 2.94, "F2": -0.86, "Br5": -0.69}}]}, "run_times": ["r²SCAN+rVV10 relaxation in our DFT code, with the learned potential PET-MAD choosing the steps, 19 runs (100 to 105 atoms): 50 to 219 s each on 16 vCPUs (AMD EPYC, Intel Xeon).", "r²SCAN+rVV10 single point in our DFT code, with a search for lower electronic states, 19 runs (100 to 105 atoms): 84 to 973 s each on 16 vCPUs (AMD EPYC, Intel Xeon).", "search for low forms with the learned potential PET-MAD and D3(BJ), 7 runs (100 to 105 atoms): 896 to 3,853 s each on 16 vCPUs (AMD EPYC, Intel Xeon).", "search for low forms with the learned potential PET-MAD and D3(BJ) (105 atoms): 1,984 s on 32 vCPUs (AMD EPYC).", "rev-vdW-DF2 single point in our DFT code, with a search for lower electronic states, 5 runs (100 to 105 atoms): 50 to 148 s each on 16 vCPUs (AMD EPYC, AMD EPYC 9755, Intel Xeon).", "RPBE single point in our DFT code, with a search for lower electronic states, 5 runs (100 to 105 atoms): 32 to 134 s each on 16 vCPUs (AMD EPYC, Intel Xeon).", "HSE06-D3(BJ) single point in our DFT code, with a search for lower electronic states (105 atoms): 20 s on one H200.", "ωB97M-V single point in our DFT code, with a search for lower electronic states (105 atoms): 47 s on one H200.", "HSE06-D3(BJ) single point in our DFT code, with a search for lower electronic states, 3 runs (100 to 105 atoms): 699 to 928 s each on 16 vCPUs (Intel Xeon).", "ωB97M-V single point in our DFT code, with a search for lower electronic states, 3 runs (100 to 105 atoms): 2,321 to 3,282 s each on 16 vCPUs (AMD EPYC, Intel Xeon).", "HSE06-D3(BJ) single point in our DFT code, with a search for lower electronic states (105 atoms): 21 s on one H100.", "ωB97M-V single point in our DFT code, with a search for lower electronic states (105 atoms): 52 s on one H100.", "search for a molecule's low forms with the learned potential OrbMol-v2, 6 runs (2 to 5 atoms): 9 to 16 s each on 8 vCPUs (AMD EPYC, Intel Xeon).", "r²SCAN+rVV10 relaxation of a molecule in our DFT code, with the learned potential OrbMol-v2 choosing the steps, 6 runs (2 to 5 atoms): 12 to 38 s each on 16 vCPUs (AMD EPYC, Intel Xeon).", "r²SCAN+rVV10 single point of a molecule in our DFT code, with a search for lower electronic states, 6 runs (2 to 5 atoms): 32 to 57 s each on 8 vCPUs (AMD EPYC).", "rev-vdW-DF2 single point of a molecule in our DFT code, with a search for lower electronic states, 6 runs (2 to 5 atoms): 18 to 74 s each on 8 vCPUs (AMD EPYC, Intel Xeon).", "RPBE single point of a molecule in our DFT code, with a search for lower electronic states, 6 runs (2 to 5 atoms): 9 to 40 s each on 8 vCPUs (AMD EPYC, Intel Xeon).", "HSE06-D3(BJ) single point of a molecule in our DFT code, with a search for lower electronic states, 2 runs (2 atoms): 19 to 21 s each on 8 vCPUs (AMD EPYC).", "ωB97M-V single point of a molecule in our DFT code, with a search for lower electronic states, 2 runs (2 atoms): 59 to 66 s each on 8 vCPUs (AMD EPYC).", "HSE06-D3(BJ) single point of a molecule in our DFT code, with a search for lower electronic states (5 atoms): 83 s on 16 vCPUs (Intel Xeon).", "ωB97M-V single point of a molecule in our DFT code, with a search for lower electronic states (5 atoms): 133 s on 16 vCPUs (AMD EPYC 9755).", "HSE06-D3(BJ) single point of a molecule in our DFT code, with a search for lower electronic states, 3 runs (5 atoms): 11 s each on one H200.", "ωB97M-V single point of a molecule in our DFT code, with a search for lower electronic states, 2 runs (5 atoms): 17 s each on one H100.", "ωB97M-V single point of a molecule in our DFT code, with a search for lower electronic states (5 atoms): 17 s on one H200."]}